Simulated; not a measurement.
{"formula": "UWO5", "space_group": "P222_1", "property": "magnetic ground state among collinear orders", "method": {"name": "r²SCAN+U (U = 1 eV on uranium and 3 eV on W)", "program": "dft", "known_error": "On oxides and halides of Ce and uranium we have tested it on only two measured magnets, which are too few to give its error."}, "notes": ["The moments are spins alone, and a site's is that within a sphere whose radius is about 0.4 of its atom's shortest bond. That holds only a third to three quarters of a 4d or 5d ion's spin.", "A label such as O1 counts that element's sites, in the structure's order.", "The values with spin–orbit coupling rest on a further run, with no atom moved and the spins started along c. All the others leave it out. A small change in an actinide's spin doesn't show that the coupling matters little.", "The moments on uranium are the spins alone, without the orbital moment, which opposes the spin and is usually as large or larger. The real moments on uranium, and their order, may be quite different, or they may vanish.", "The gap in r²SCAN+U may be too narrow, but a U on Mo or W can also open a gap in a crystal that is really a metal.", "The magnetic orders were compared without spin–orbit coupling, which is strong on W, and can change which is lowest."], "caution": "Some of these results are doubtful; see the notes after them.", "values": {"magnetic_order": "ferrimagnetic", "kind_of_order_is_decided_in_this_method": false, "net_moment_μB_per_formula_unit": 0.5, "magnetisation_T": 0.059, "site_moments_μB": {"U": [0.99, -0.89], "W": [0.32, -0.3], "O1": [0.04, -0.05]}, "with_spin_orbit": {"sizes_of_spin_moments_μB": {"U": 0.86, "W": 0.31}, "net_spin_moment_μB_per_formula_unit": 0.49}, "without_it_on_the_same_k_points": {"sizes_of_spin_moments_μB": {"U": {"from": 0.89, "to": 0.99}, "W": 0.32}, "net_spin_moment_μB_per_formula_unit": 0.5}, "list_of_orders": [{"order": "spins opposed in none of the U–W pairs at 3.52 Å, none of the W–W pairs at 3.79 Å, none of the U–W pairs at 3.96 Å, all of the U–U pairs at 4.11 Å and none at 6.44 Å", "energy_meV_per_magnetic_atom": -7.0}, {"order": "the ground state's order (spins opposed in 1/4 of the U–W pairs at 3.52 Å, half of the W–W pairs at 3.79 Å, 1/4 of the U–W pairs at 3.96 Å, all of the U–U pairs at 4.11 Å and none at 6.44 Å)", "energy_meV_per_magnetic_atom": -4.4}, {"order": "parallel spins", "energy_meV_per_magnetic_atom": 0}, {"order": "U opposed to W (spins opposed in all of the U–W pairs at 3.52 Å, none of the W–W pairs at 3.79 Å, all of the U–W pairs at 3.96 Å, none of the U–U pairs at 4.11 Å and none at 6.44 Å)", "energy_meV_per_magnetic_atom": 63}]}, "structure": {"cell": {"a": 4.108, "b": 6.438, "c": 7.42}, "sites": [["U", "2c", 0, 0.4589, 0.25], ["W", "2a", 0.9036, 0, 0], ["O", "2a", 0.4819, 0, 0], ["O", "2c", 0, 0.0852, 0.25], ["O", "2d", 0.5, 0.4531, 0.25], ["O", "4e", 0.0078, 0.3, 0.541]], "relaxed_in": "r²SCAN+U (U = 1 eV on uranium and 3 eV on W)", "starting_structure": "a calculated one, made by putting other elements into a structure from the Materials Project or the Crystallography Open Database and relaxing it with the learned potential PET-OMat"}, "ground_state": {"method": "r²SCAN+U", "program": "dft", "energy_above_hull_meV_per_atom": 22}, "notes_on_the_results": {"notes": ["By their coarse meshes of k-points, the list's energies can be several meV off.", "The magnetic order is undecided, since the runs disagree on how the lowest states rank. One of them has opposed spins and no net moment, and the values are for another. Spins are opposed in half of the U–U pairs at 3.75 Å and in all at 4.11 Å. The pairs that O bridges at over 140° are W–O–W at 3.79 Å (148°), half opposed; U–O–W at 3.97 Å (143°), 1/4 opposed; and U–O–U at 4.11 Å (178°), all opposed.", "This is the lowest state found from 14 collinear starts. The list's distances and energies, per U, are from rougher runs with fewer k-points, on the structure relaxed from parallel spins. With the two compared states relaxed and with the full k-points, this state lies 10.7 meV per U below parallel spins. The order that is lowest in the list has no final run to set against this one, so the pattern of the opposed spins is in doubt. The list leaves out further states, from +4.0 up.", "An order of the f orbitals shifts atoms by up to 0.03 Å, which is averaged out in the structure that is given. Before that averaging, half of U has 7 O at 2.07 to 2.40 Å and half has 7 O at 2.03 to 2.42 Å.", "The electrons with a U may settle in several states, and this is the lowest that a search found in this cell. The orbitals with a U have less symmetry than the starting structure, and the atoms were free to follow."]}}